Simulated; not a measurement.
{"formula": "Cu5Si", "space_group": "Cmmm", "property": "orbital make-up of the electronic states", "method": {"name": "r²SCAN, with Löwdin's projections of the states", "program": "our DFT code", "known_error": "In our tests on 61 crystals, our DFT code and VASP agreed within 0.05 eV on a centre and 1 point on a share nine times in ten, but another choice of orbitals often changes a share by 10 to 60% of itself, and typically moves a centre by 0.1 eV, or by 0.3 for an early metal's d and 0.7 for a metal's p."}, "notes": ["Our DFT code projects the states on free atoms' orbitals, made orthogonal by Löwdin's method, and our own script averages over energy, so counts and shares are approximate.", "A shell's centre is the mean energy of the middle 80% of its filled states, over all its element's atoms, and its marks are the means around their 10% and 90% points. Its count includes its share of the bonds, so a formally empty shell has one too.", "Energies are from the Fermi level, and states are counted down to −12 eV, or −17 for Si 3p. A shell may have gaps between its marks, so its centre is a mean and needn't be a level. Weight in a distant band can pull a mark far out, and the centre too.", "Densities of states are of both spins, and are converged to about 5%, except beside narrow peaks and in dips. Those at the Fermi level are averaged over about 0.1 eV, so beside a steep edge they take in its tail."], "caution": "Some of these results are doubtful; see the notes after them.", "structure": {"cell": {"a": 3.627, "b": 10.497, "c": 3.64}, "sites": [["Cu", "2a", 0, 0, 0], ["Cu", "4i", 0, 0.3337, 0], ["Cu", "4j", 0, 0.1629, 0.5], ["Si", "2c", 0.5, 0, 0.5]], "relaxed_in": "r²SCAN", "starting_structure": "a calculated one from the Alexandria database"}, "values": {"filled_shells": {"Cu 3d": {"electrons_per_atom": 9.7, "centre_eV": -3.42, "lower_mark_eV": -5.0, "upper_mark_eV": -2.1}, "Si 3p": {"electrons_per_atom": 3.4, "centre_eV": -4.59, "lower_mark_eV": -7.6, "upper_mark_eV": -0.6}}, "states_at_the_fermi_level_per_eV_per_atom": 0.29, "mean_states_per_eV_per_atom_in_ranges_from_the_fermi_level": {"−1.5 to 0 eV": 0.37, "−0.3 to 0 eV": 0.3, "0 to 0.3 eV": 0.28, "0 to 1.5 eV": 0.24}, "shares_at_the_fermi_level_percent": {"Si 3p": 30, "Cu 3d": 30, "the rest": 40}, "states_at_the_fermi_level_per_eV_per_atom_of_its_element": {"Cu 3d": 0.11, "Si 3p": 0.54}}, "ground_state": {"method": "r²SCAN", "program": "our DFT code", "energy_above_hull_meV_per_atom": 28, "magnetic_order": "none"}, "notes_on_the_results": {"notes": ["Within 1.5 eV of the Fermi level the density of states, per eV and atom and averaged over about 0.1 eV, is highest (0.42) at −1.05 eV. Within 1.5 eV of the Fermi level it is lowest (0.19) at the upper end of that range.", "The rest of the states lies in shells that aren't named, such as most elements' outer s, or in no orbital, as between the atoms. At the Fermi level it is so large that the named shells are a poor description. Most metals' empty p shells aren't projected on, so their neighbours' counts and shares take in part of that weight.", "The remaining notes are on the crystal's structure and ground state.", "Another structure of this formula, one from Alexandria in space group P-62m, lies 13 meV per atom below the crystal."]}, "run_times": {"this_property": ["Our DFT code, r²SCAN single point with density of states (6 atoms, 10×10×10 k-mesh, 6,498-point k-mesh for the density of states): 40 s on 16 vCPUs (AMD EPYC)."]}}